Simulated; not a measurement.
{"reaction": "InI3 + H2O → InI2(OH) + HI", "what": "Exchange of I in indium triiodide with H2O, in the gas", "ligands": {"OH": "hydroxo"}, "about": "Each species is calculated as one uncharged molecule in vacuum, in its lowest form found, whatever its form in a real solid, liquid or vapour. Molecules are chosen to fill series, and some have never been made.", "series": ["Exchange of I in MI3 with H2O, in the gas", "Exchange of X in InX3 with H2O, in the gas", "Exchange of I in InI3 with a co-reactant, in the gas"], "method": {"program": "The DFT code, in Gaussian basis sets, with all electrons and scalar relativity (X2C).", "structures": "Shapes, conformers and spins were searched with the learned potential OrbMol-v2. The lowest few of each spin were then relaxed in PBE0-D3(BJ), which also gave the harmonic vibrations. That used x2c-TZVPPall on C and H, and the energies' basis on other atoms.", "energies": "Single points on those structures, each with a search for lower electronic states, in x2c-TZVPPall (quadruple zeta from K on) with added diffuse functions, and with no counterpoise correction. Open shells are unrestricted, and so is a singlet where that lowers it. Each species has the spin that is lowest in ωB97M-V, which is the main method. ωB97M(2) is a double hybrid.", "CCSD(T)": "On restricted Hartree–Fock orbitals, in x2c-TZVPPall, plus MP2's change on going to x2c-QZVPPall with added diffuse functions. Hf to Hg instead have cc-pwCVTZ-PP and cc-pwCVQZ-PP, with core potentials. The valence is correlated, with any shells just under it, and the rest is frozen. It isn't extrapolated to a complete basis.", "thermal_terms": "An ideal gas at 1 bar, of rigid rotors with PBE0-D3(BJ)'s unscaled harmonic vibrations. The entropy of modes under about 100 cm⁻¹ is damped by Grimme's formula. Only one conformer counts, so entropies and free energies of floppy molecules are rough. All the methods share these terms, and the spin–orbit shift.", "charges_and_bond_orders": "Intrinsic charges and spin populations come from the DFT code's own form of intrinsic atomic orbitals, and bond orders are Wiberg–Mayer indices in similar orbitals.", "spin_orbit_coupling": "Its shift is that of self-consistent two-component PBE0, in a triple-zeta basis with spin–orbit core potentials on heavy atoms. A light degenerate radical has its first-order lowering instead, and a free F, Cl or Br atom has its hydride's shift plus that lowering (an atom's from the DFT code's built-in PBE atom)."}, "check_against_measurements": "This reaction counts as unchecked, as the check had too few cases like it. On 30 measured exchange enthalpies (nearly all the mean, per ligand, of replacing all of a centre's halides, methyls or hydrides with HF or water), ωB97M-V is off by a mean of 5 kJ/mol (11%), and passes the marks that were set beforehand.", "check_of_the_search": "Of 139 random reactions that were searched again, with 2.5 times the effort and other random starts, 0 of 263 species and 2 of 32 saddles came out over 4 kJ/mol lower. The largest fall in a barrier was 41 kJ/mol (13%). The reaction enthalpies moved by a mean of 0.1 kJ/mol (0.04%). That leaves out 1 whose repeat hadn't ended.", "products_less_reactants": {"enthalpy_at_298_K_kJ_per_mol": {"ωB97M-V": 109.6, "PBE0-D3(BJ)": 118.3, "r²SCAN-D4": 107.1, "ωB97M(2)": 111.6, "CCSD(T)": 112.1}, "agreement": "The 5 values agree on its sign. They span 11 kJ/mol, or 10% of ωB97M-V's.", "its_parts_kJ_per_mol": {"ωB97M-V electronic energy": 118.6, "spin–orbit shift": 2.1, "PBE0-D3(BJ) zero-point energy": -9.6, "heating to 298 K": -1.6}, "PBE0-D3(BJ)_entropy_at_298_K_J_per_mol_K": 16, "ωB97M-V_Gibbs_energy_at_1_bar_kJ_per_mol": {"298 K": 105, "500 K": 100, "700 K": 95}, "D3(BJ)_dispersion's_part_of_PBE0's_value_kJ_per_mol": 4.0}, "barrier": {"path": "One step, in the reactant's spin, in which one molecule of the co-reactant binds to the centre, and passes a hydrogen to the leaving ligand's donor atom. No other mechanism was searched, and one may be faster. Any complex of the two reactants isn't calculated here. Where a Lewis acid meets a base such as NH3 or H2O, the barrier from their complex can be higher by 100 kJ/mol or more.", "search": "It's the lowest found in 16 tries with the learned potential OrbMol-v2, refined in ωB97M-V. It was followed downhill to both sides in ωB97M-V too. ", "check_against_measurements": "This kind of step is unchecked, as the check had no such case. A check on 9 measured activation energies (of β-hydride elimination from alkyls of B, Al and Ga, and of the decay of SiH4, Si2H6 and GeH4) missed its marks, as only 5 gave a saddle in PBE0. With ωB97M-V added for such saddles, 9 of the same cases give one, and ωB97M-V is off by a mean of 10 kJ/mol (6.3%), and most on Si2H6, whose saddle lies under its products. Its changes between like molecules are 83% off, and too few are clear for a verdict.", "notes": ["PBE0-D3(BJ) gave no saddle here that could be followed down to both sides, so for this barrier the structures and vibrations of the saddle and the reactants are ωB97M-V's.", "In enthalpy the saddle lies below the separate products, so parting those takes more than this barrier."], "from_the_separate_reactants_to_the_saddle_without_tunnelling": {"enthalpy_at_298_K_kJ_per_mol": {"ωB97M-V": 79.6, "PBE0-D3(BJ)": 83.1, "r²SCAN-D4": 71.8, "ωB97M(2)": 81.5, "CCSD(T)": 81.9}, "agreement": "The 5 values agree on its sign. They span 11 kJ/mol, or 14% of ωB97M-V's.", "its_parts_kJ_per_mol": {"ωB97M-V electronic energy": 87.9, "spin–orbit shift": 2.4, "ωB97M-V zero-point energy": -7.4, "heating to 298 K": -3.4}, "ωB97M-V_entropy_at_298_K_J_per_mol_K": -125, "ωB97M-V_Gibbs_energy_at_1_bar_kJ_per_mol": {"298 K": 117, "500 K": 143, "700 K": 169}, "D3(BJ)_dispersion's_part_of_PBE0's_value_kJ_per_mol": -7.8}, "saddle_in_ωB97M-V_with_PBE0's_charges_and_orders": {"imaginary_wavenumber_cm⁻¹": 107, "breaking": [{"bond": "O–H", "length_Å": 1.932, "order": 0.08}, {"bond": "In–I", "length_Å": 3.137, "order": 0.33}], "forming": [{"bond": "I–H", "length_Å": 1.642, "order": 0.89}, {"bond": "In–O", "length_Å": 2.016, "order": 0.66}], "moving_hydrogen's_intrinsic_charge_e": 0.14, "centre's_intrinsic_charge_e": 0.69, "atoms_Å": "In 0.000 0.000 0.000; I -2.581 -1.777 -0.163; I 1.366 -1.172 1.915; I 0.882 0.281 -2.471; O -1.490 1.242 0.551; H -2.742 -0.206 0.291; H -1.561 2.032 0.009"}}, "rates": {"method": "Transition-state theory for this one path, with no tunnelling or recrossing, for a free precursor molecule in 100 Pa of the co-reactant. It's capped where the step or its reverse would outrun the collisions of hard spheres 5 Å across. Where the two bind by over about 90 kJ/mol, most of the precursor can be held as their complex, and reacts more slowly than this. It's the forward rate alone, in the high-pressure limit, so a small molecule at a reactor's pressure can be far slower, and a surface far faster. The rates aren't checked against measurements, and an error of 10 kJ/mol changes one 8-fold at 300 °C. The methods share their entropies, whose error can be tenfold too, and isn't in the spread.", "200 °C": {"log10_of_the_rate_per_s": {"ωB97M-V": -5.4, "PBE0-D3(BJ)": -5.8, "r²SCAN-D4": -4.6, "ωB97M(2)": -5.6, "CCSD(T)": -5.7}, "spread_across_methods_in_powers_of_ten": 1.3, "in_ωB97M-V": {"set_by": "the saddle", "ΔH_kJ_per_mol": 81, "log10_of_the_prefactor_of_exp(−ΔH/RT)_per_s": 3.5}}, "300 °C": {"log10_of_the_rate_per_s": {"ωB97M-V": -3.8, "PBE0-D3(BJ)": -4.1, "r²SCAN-D4": -3.1, "ωB97M(2)": -4.0, "CCSD(T)": -4.0}, "spread_across_methods_in_powers_of_ten": 1.0, "in_ωB97M-V": {"set_by": "the saddle", "ΔH_kJ_per_mol": 82, "log10_of_the_prefactor_of_exp(−ΔH/RT)_per_s": 3.6}}, "400 °C": {"log10_of_the_rate_per_s": {"ωB97M-V": -2.7, "PBE0-D3(BJ)": -3.0, "r²SCAN-D4": -2.1, "ωB97M(2)": -2.8, "CCSD(T)": -2.9}, "spread_across_methods_in_powers_of_ten": 0.9, "in_ωB97M-V": {"set_by": "the saddle", "ΔH_kJ_per_mol": 83, "log10_of_the_prefactor_of_exp(−ΔH/RT)_per_s": 3.7}}}, "species": [{"species": "InI3", "name": "indium triiodide", "formula": "I3In", "spin": "singlet", "starts_relaxed": {"by the learned potential": 16, "by DFT, until clearly higher": 3}, "in_PBE0-D3(BJ)": {"bonds_to_the_centre": [{"ligand": "I", "count": 3, "distances_Å": {"In–I": 2.639}, "bond_order": 1.05, "relaxed_force_constant_N_per_m": 155, "ligand's_intrinsic_charge_e": -0.16}], "angles_degrees": {"I–In–I": [120]}, "centre's_charge_e": {"intrinsic": 0.48, "Bader": 1.14}, "dipole_moment_D": 0.01, "highest_filled_level_eV": -7.87, "orbital_gap_eV": 4.87, "zero_point_energy_kJ_per_mol": 4.6, "entropy_at_298_K_J_per_mol_K": 384, "strongest_harmonic_infrared_bands_[cm⁻¹,km/mol]": [[230, 76]], "atoms_Å": "In 0.000 0.000 0.000; I -2.512 -0.809 -0.041; I 1.373 -0.071 2.253; I 1.137 0.887 -2.210"}}, {"species": "H2O", "name": "water", "formula": "H2O", "smiles": "O", "spin": "singlet"}, {"species": "InI2(OH)", "name": "hydroxodiiodoindium", "formula": "HI2InO", "spin": "singlet", "starts_relaxed": {"by the learned potential": 24, "by DFT, until clearly higher": 3}, "in_PBE0-D3(BJ)": {"bonds_to_the_centre": [{"ligand": "I", "count": 1, "distances_Å": {"In–I": 2.626}, "bond_order": 1.08, "relaxed_force_constant_N_per_m": 161, "ligand's_intrinsic_charge_e": -0.16}, {"ligand": "I", "count": 1, "distances_Å": {"In–I": 2.643}, "bond_order": 1.03, "relaxed_force_constant_N_per_m": 152, "ligand's_intrinsic_charge_e": -0.19}, {"ligand": "OH", "count": 1, "distances_Å": {"In–O": 1.971}, "bond_order": 0.8, "relaxed_force_constant_N_per_m": 311, "ligand's_intrinsic_charge_e": -0.46}], "angles_degrees": {"I–In–I": [124], "I–In–O": [118, 119]}, "centre's_charge_e": {"intrinsic": 0.81, "Bader": 1.38}, "dipole_moment_D": 0.94, "highest_filled_level_eV": -7.94, "orbital_gap_eV": 5.27, "zero_point_energy_kJ_per_mol": 37.7, "entropy_at_298_K_J_per_mol_K": 383, "strongest_harmonic_infrared_bands_[cm⁻¹,km/mol]": [[234, 44], [311, 76], [611, 91], [833, 90], [3892, 72]], "atoms_Å": "In 0.000 0.000 0.000; I -0.459 1.025 -2.374; I 2.332 -1.004 0.734; O -1.489 -0.012 1.291; H -1.238 -0.403 2.131"}}, {"species": "HI", "name": "hydrogen iodide", "formula": "HI", "smiles": "I", "spin": "singlet"}], "run_times": ["search over shapes, conformers and spins, with the learned potential OrbMol-v2, 4 runs (2 to 5 atoms): 10 to 17 s each on 4 vCPUs (AMD EPYC).", "PBE0-D3(BJ) relaxations and vibrations, in the DFT code, 4 runs (2 to 5 atoms): 7 to 702 s each on 4 vCPUs (AMD EPYC).", "single points in four functionals, with PBE0's charges and bond orders, in the DFT code, 6 runs (2 to 5 atoms): 8 to 177 s each on 4 vCPUs (AMD EPYC).", "PBE0 single points without and with spin–orbit coupling, in the DFT code, 7 runs (2 to 7 atoms): 3 to 21 s each on 4 vCPUs (AMD EPYC).", "CCSD(T) in a triple-zeta basis, and MP2 in a quadruple-zeta one, in the DFT code, 4 runs (4 to 7 atoms): 31 to 85 s each on 16 vCPUs (AMD EPYC).", "CCSD(T) in a triple-zeta basis, and MP2 in a quadruple-zeta one, in the DFT code, 3 runs (2 to 3 atoms): 3 to 4 s each on 4 vCPUs (AMD EPYC).", "search for the saddle point, with the learned potential OrbMol-v2 (7 atoms): 109 s on 4 vCPUs (AMD EPYC).", "PBE0-D3(BJ) saddle search and vibrations, in the DFT code (7 atoms): 513 s on 8 vCPUs (AMD EPYC).", "ωB97M-V saddle search, relaxations and vibrations, in the DFT code (7 atoms): 803 s on 16 vCPUs (AMD EPYC).", "single points in four functionals, with PBE0's charges and bond orders, in the DFT code (7 atoms): 123 s on 8 vCPUs (AMD EPYC)."]}